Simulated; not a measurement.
{"formula": "Pd6Cu2Zn", "space_group": "Fmmm", "property": "orbital make-up of the electronic states", "method": {"name": "r²SCAN, with Löwdin's projections of the states", "program": "our DFT code", "known_error": "In our tests on 61 crystals, our DFT code and VASP agreed within 0.05 eV on a centre and 1 point on a share nine times in ten, but another choice of orbitals often changes a share by 10 to 60% of itself, and typically moves a centre by 0.1 eV, or by 0.3 for an early metal's d and 0.7 for a metal's p."}, "notes": ["Our DFT code projects the states on free atoms' orbitals, made orthogonal by Löwdin's method, and our own script averages over energy, so counts and shares are approximate.", "A shell's centre is the mean energy of the middle 80% of its filled states, over all its element's atoms, and its marks are the means around their 10% and 90% points. Its count includes its share of the bonds, so a formally empty shell has one too.", "In our tests against measurement (in arXiv:1505.05245 and arXiv:2007.11150), r²SCAN put the d states of Zn and Cd 1.6 to 3.2 eV too high.", "Energies are from the Fermi level, and states are counted down to −12 eV, or −17 for Zn 3d. A shell may have gaps between its marks, so its centre is a mean and needn't be a level. Weight in a distant band can pull a mark far out, and the centre too.", "Densities of states are of both spins, and are converged to about 5%, except beside narrow peaks and in dips. Those at the Fermi level are averaged over about 0.1 eV, so beside a steep edge they take in its tail.", "The rest of the states lies in shells that aren't named, such as most elements' outer s, or in no orbital, as between the atoms. Most metals' empty p shells aren't projected on, so their neighbours' counts and shares take in part of that weight."], "structure": {"cell": {"a": 3.936, "b": 10.8, "c": 11.817}, "sites": [["Pd", "8h", 0, 0.343, 0], ["Pd", "16m", 0, 0.1585, 0.1663], ["Cu", "8i", 0, 0, 0.3302], ["Zn", "4a", 0, 0, 0]], "relaxed_in": "r²SCAN", "starting_structure": "a calculated one from the Alexandria database"}, "values": {"filled_shells": {"Pd 4d": {"electrons_per_atom": 9.4, "centre_eV": -2.47, "lower_mark_eV": -4.5, "upper_mark_eV": -0.6}, "Cu 3d": {"electrons_per_atom": 9.8, "centre_eV": -2.12, "lower_mark_eV": -3.7, "upper_mark_eV": -0.8}, "Zn 3d": {"electrons_per_atom": 10.0, "centre_eV": -6.94, "lower_mark_eV": -7.0, "upper_mark_eV": -6.2}}, "states_at_the_fermi_level_per_eV_per_atom": 0.58, "mean_states_per_eV_per_atom_in_ranges_from_the_fermi_level": {"−1.5 to 0 eV": 1.82, "−0.3 to 0 eV": 1.13, "0 to 0.3 eV": 0.44, "0 to 1.5 eV": 0.3}, "shares_at_the_fermi_level_percent": {"Pd 4d": 73, "Cu 3d": 11, "the rest": 16}, "states_at_the_fermi_level_per_eV_per_atom_of_its_element": {"Pd 4d": 0.64, "Cu 3d": 0.29, "Zn 3d": 0.006}}, "ground_state": {"method": "r²SCAN", "program": "our DFT code", "energy_above_hull_meV_per_atom": 6, "magnetic_order": "none"}, "notes_on_the_results": {"notes": ["Within 1.5 eV of the Fermi level the density of states, per eV and atom and averaged over about 0.1 eV, is highest (2.24) at −0.90 eV. Within 1.5 eV of the Fermi level it is lowest (0.24) at +1.25 eV."]}, "run_times": {"this_property": ["Our DFT code, r²SCAN single point with density of states (9 atoms, 10×10×10 k-mesh, 19×19×19 k-mesh for the density of states): 63 s on 16 vCPUs (AMD EPYC)."]}}